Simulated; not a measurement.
{"formula": "TaNbIrPt", "space_group": "Pmmm", "property": "orbital make-up of the electronic states", "method": {"name": "r²SCAN, with Löwdin's projections of the states", "program": "our DFT code", "known_error": "In our tests on 61 crystals, our DFT code and VASP agreed within 0.05 eV on a centre and 1 point on a share nine times in ten, but another choice of orbitals often changes a share by 10 to 60% of itself, and typically moves a centre by 0.1 eV, or by 0.3 for an early metal's d and 0.7 for a metal's p."}, "notes": ["Our DFT code projects the states on free atoms' orbitals, made orthogonal by Löwdin's method, and our own script averages over energy, so counts and shares are approximate.", "A shell's centre is the mean energy of the middle 80% of its filled states, over all its element's atoms, and its marks are the means around their 10% and 90% points. Its count includes its share of the bonds, so a formally empty shell has one too.", "Energies are from the Fermi level, and states are counted down to −12 eV, or −17 for Ta 5d and Nb 4d. A shell may have gaps between its marks, so its centre is a mean and needn't be a level. Weight in a distant band can pull a mark far out, and the centre too.", "Densities of states are of both spins, and are converged to about 5%, except beside narrow peaks and in dips. Those at the Fermi level are averaged over about 0.1 eV, so beside a steep edge they take in its tail.", "The rest of the states lies in shells that aren't named, such as most elements' outer s, or in no orbital, as between the atoms. Most metals' empty p shells aren't projected on, so their neighbours' counts and shares take in part of that weight.", "These states are calculated without spin–orbit coupling, which would split Ir 5d, Pt 5d and Ta 5d."], "values": {"filled_shells": {"Ta 5d": {"electrons_per_atom": 3.9, "centre_eV": -2.73, "lower_mark_eV": -5.8, "upper_mark_eV": -0.5}, "Nb 4d": {"electrons_per_atom": 4.3, "centre_eV": -2.67, "lower_mark_eV": -5.8, "upper_mark_eV": -0.4}, "Ir 5d": {"electrons_per_atom": 7.9, "centre_eV": -3.28, "lower_mark_eV": -5.6, "upper_mark_eV": -1.3}, "Pt 5d": {"electrons_per_atom": 8.8, "centre_eV": -4.3, "lower_mark_eV": -5.9, "upper_mark_eV": -1.9}}, "states_at_the_fermi_level_per_eV_per_atom": 0.64, "mean_states_per_eV_per_atom_in_ranges_from_the_fermi_level": {"−1.5 to 0 eV": 0.88, "−0.3 to 0 eV": 0.69, "0 to 0.3 eV": 0.57, "0 to 1.5 eV": 0.57}, "shares_at_the_fermi_level_percent": {"Nb 4d": 37, "Ta 5d": 30, "Ir 5d": 13, "Pt 5d": 8, "the rest": 12}, "states_at_the_fermi_level_per_eV_per_atom_of_its_element": {"Ta 5d": 0.75, "Nb 4d": 0.94, "Ir 5d": 0.33, "Pt 5d": 0.2}}, "structure": {"cell": {"a": 3.987, "b": 4, "c": 4.001}, "sites": [["Ta", "1a", 0, 0, 0], ["Nb", "1g", 0, 0.5, 0.5], ["Ir", "1d", 0.5, 0, 0.5], ["Pt", "1f", 0.5, 0.5, 0]], "relaxed_in": "r²SCAN", "starting_structure": "a calculated one from the Alexandria database"}, "ground_state": {"method": "r²SCAN", "program": "our DFT code", "energy_above_hull_meV_per_atom": 4, "magnetic_order": "none"}, "notes_on_the_results": {"notes": ["Within 1.5 eV of the Fermi level the density of states, per eV and atom and averaged over about 0.1 eV, is highest (1.09) at −1.05 eV. Within 1.5 eV of the Fermi level it is lowest (0.37) at +0.60 eV."]}, "run_times": {"this_property": ["Our DFT code, r²SCAN single point with density of states (4 atoms, 9×9×9 k-mesh, 4,352-point k-mesh for the density of states): 36 s on 4 vCPUs (AMD EPYC)."]}}